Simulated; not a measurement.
{"formula": "TlInSe2", "space_group": "I4/mcm", "property": "lattice thermal conductivity", "of": {"temperature_K": 300}, "method": {"name": "the phonons' Boltzmann equation with three-phonon, four-phonon and isotope scattering, and wave-like tunnelling between branches, on forces from r²SCAN+rVV10", "program": "The DFT code, phono3py 4.13 and FourPhonon 1.3, with our own scripts for the force constants", "known_error": "In our test of r²SCAN near 300 K on 7 crystals with such strongly damped phonons, it was typically a factor of 1.4 from the measured value, and mostly too low."}, "notes": ["The conductivity is a mean over directions, for the perfect lattice as it is at 0 K, whether or not that survives to this temperature.", "The force constants were fitted to the forces in 90 randomly displaced supercells, with Born charges found by perturbation theory with r²SCAN.", "The strongest bonds set the cubic forces' share, which says little of a loosely held atom.", "The carriers' medians are weighted by the heat that each mode carries, and that of the free path needn't be the product of the other two. These medians follow whichever modes still carry the heat, so more scattering can raise them.", "The carriers' speed along a direction is only its part that way, and the figures that name no direction are of the mean.", "Branches are counted from the lowest at each wavevector.", "The phonons' mesh has 1,458 wavevectors, and a listed mode's share of the heat is that of all its equivalent wavevectors together. The modes nearest Γ also stand for the longer waves that the mesh misses, so their shares, and those of the lowest frequencies, depend on the mesh. The four-phonon rates are sampled at random, so the lifetime and share of a mode that is scattered mostly that way can be far off.", "Tunnelling between branches is in the conductivity, and is left out of the shares of the heat and of the medians.", "Wavevectors q are in the reciprocal axes of the conventional cell.", "The vibrations are calculated without spin–orbit coupling, which can shift them with such heavy atoms.", "The remaining notes are on the crystal's structure and ground state.", "Without spin–orbit coupling, a narrow gap in r²SCAN+rVV10 of a compound of Sb, Te, Hg or Tl can be too wide as well as too narrow.", "With spin–orbit coupling a gap in r²SCAN+rVV10 is usually too narrow, so it needn't be nearer the real one than the gap without."], "caution": "Some of these results are doubtful; see the notes after them.", "structure": {"cell": {"a": 8.06, "c": 6.858}, "sites": [["Tl", "4a", 0, 0, 0.25], ["In", "4b", 0, 0.5, 0.25], ["Se", "8h", 0.1736, 0.6736, 0]], "relaxed_in": "r²SCAN+rVV10", "starting_structure": "a measured one from the Crystallography Open Database"}, "values": {"conductivity_W_per_m_K": 0.75, "conductivity_by_axis_W_per_m_K": {"a": 0.39, "b": 0.39, "c": 1.4}, "isotopically_pure_conductivity_W_per_m_K": 0.75, "conductivity_in_100_nm_grains_W_per_m_K": 0.67, "conductivity_by_axis_within_one_100_nm_grain_W_per_m_K": {"a": 0.33, "b": 0.33, "c": 1.4}, "frequency_below_which_heat_is_carried_in_100_nm_grains_cm-1": {"50%": 49, "90%": 162}, "percent_of_heat_by_the_lowest_three_branches_in_100_nm_grains": 32, "lattice_thermal_diffusivity_mm2_per_s": 0.51, "isochoric_heat_capacity_MJ_per_m3_K": 1.45, "heat_carriers": {"median_free_path_nm": 4.1, "median_speed_km_per_s": 1.4, "median_lifetime_ps": 2.4, "percent_of_heat_capacity_that_carries_half_the_heat": 4.3}, "heat_carriers_along_the_best_direction": {"median_speed_km_per_s": 1.5, "median_lifetime_ps": 2.1, "percent_of_heat_capacity_that_carries_half_the_heat": 3.8}, "heat_carriers_along_the_worst_direction": {"median_speed_km_per_s": 0.82, "median_lifetime_ps": 7.6, "percent_of_heat_capacity_that_carries_half_the_heat": 0.45}, "frequency_below_which_heat_is_carried_cm-1": {"50%": 44, "90%": 123}, "percent_of_heat_by_frequency_cm-1": {"0 to 20": 30, "20 to 40": 16, "40 to 60": 13, "60 to 80": 13, "80 to 100": 7, "100 to 120": 11, "120 to 140": 1, "140 to 160": 0, "160 to 180": 2, "180 to 200": 2, "over 200": 5}, "percent_of_heat_by_branch": {"1": 13, "2": 14, "3": 10, "4": 3, "5": 7, "6": 7, "7 to 24": 45}, "modes_that_carry_the_most_heat": [{"branch": 3, "at": "q = (1/9, 0, 0)", "equivalent_wavevectors": 4, "frequency_cm-1": 12, "speed_km_per_s": 2.6, "lifetime_ps": 25, "percent_of_heat": 2.2}, {"branch": 2, "at": "q = (1/9, 0, 1/9)", "equivalent_wavevectors": 8, "frequency_cm-1": 12, "speed_km_per_s": 1.7, "lifetime_ps": 31, "percent_of_heat": 2.2}, {"branch": 3, "at": "q = (1/9, 0, 1/9)", "equivalent_wavevectors": 8, "frequency_cm-1": 20, "speed_km_per_s": 2.5, "lifetime_ps": 12, "percent_of_heat": 1.9}, {"branch": 3, "at": "q = (1/9, 1/9, 0)", "equivalent_wavevectors": 4, "frequency_cm-1": 17, "speed_km_per_s": 2.5, "lifetime_ps": 24, "percent_of_heat": 1.7}, {"branch": 1, "at": "q = (1/9, 0, 0)", "equivalent_wavevectors": 4, "frequency_cm-1": 6, "speed_km_per_s": 1.2, "lifetime_ps": 86, "percent_of_heat": 1.6}, {"branch": 3, "at": "q = (0, 0, 1/9)", "equivalent_wavevectors": 2, "frequency_cm-1": 18, "speed_km_per_s": 3.1, "lifetime_ps": 18, "percent_of_heat": 1.5}, {"branch": 1, "at": "q = (1/9, 0, 1/9)", "equivalent_wavevectors": 8, "frequency_cm-1": 10, "speed_km_per_s": 1.3, "lifetime_ps": 33, "percent_of_heat": 1.4}, {"branch": 2, "at": "q = (1/9, 1/9, 1/9)", "equivalent_wavevectors": 8, "frequency_cm-1": 14, "speed_km_per_s": 1.5, "lifetime_ps": 24, "percent_of_heat": 1.2}], "heat_capacity_weighted_anharmonic_linewidth_percent_of_frequency": 6.1, "that_linewidth_without_four_phonon_scattering_percent": 4.0, "cubic_forces_at_classical_thermal_displacements_percent_of_harmonic": 21, "four_phonon_percent_of_heat_carrying_phonons_scattering": 33, "tunnelling_percent_of_conductivity": 12}, "ground_state": {"method": "r²SCAN+rVV10", "program": "dft", "energy_above_hull_meV_per_atom": 0, "magnetic_order": "none"}, "notes_on_the_results": {"notes": ["The conductivity would be 56% higher without four-phonon scattering, and unchanged in the relaxation-time approximation.", "Our own correction for the longest sound waves, which phono3py's mesh samples poorly, gives 6% of the conductivity.", "The grains' walls are taken to scatter every phonon. The conductivity in grains includes 0.09 W/(m K) of tunnelling, which was calculated again with the walls' scattering added to the modes' widths. The values by axis within one grain include tunnelling.", "Tunnelling isn't calculated again for the mean values without four-phonon scattering and with one isotope of each element, but is held at 0.09 W/(m K).", "By the fitted force constants, the lowest optical mode at Γ is 21 cm⁻¹, moving the atoms mostly along c, with 57% of its kinetic energy on Tl, 24% on Se and 19% on In; and the lowest mode of the waves that double the cell, at the zone-boundary point q = (0, 0, 1), is 14 cm⁻¹, moving the atoms mostly along c, with 100% of its kinetic energy on Tl. Under 40 cm⁻¹ the fit can be off by tens of cm⁻¹, and can hide a weak instability. A mode can be low because its atoms are heavy, so these shares needn't show which atom is held most loosely.", "At 300 K its phonons are strongly damped. Heat then also shifts their frequencies, which is left out, and can change the value by a third or more.", "A separate calculation of its harmonic spectrum, by frozen waves, found no imaginary mode at its own wavevectors."]}, "run_times": {"this_property": ["Drawing of randomly displaced supercells: 1 s on 4 vCPUs (AMD EPYC).", "r²SCAN+rVV10 single point, 11 runs: from 8 s (32 atoms, 2×2×2 k-mesh) to 22 s (40 atoms, 9 k-points) on 16 vCPUs (AMD EPYC), summing to 2.6 min.", "r²SCAN+rVV10 single point, 83 runs: from 13 s (24 atoms, 12 k-points) to 2.6 min (40 atoms, 16 k-points) on 4 vCPUs, summing to 55 min.", "r²SCAN DFPT permittivity and Born charges with their ground state (8 atoms, 5×5×5 k-mesh, 7×7×7 k-mesh for the density and further k-points of its own for the field's response): 3.6 min on 4 vCPUs (Intel Xeon Platinum 8259CL).", "phono3py and FourPhonon, phonon Boltzmann transport with three-phonon scattering and randomly sampled four-phonon processes, after a fit of force constants to given forces (8 atoms, 1,458 three-phonon q-points): 4.0 min on 16 vCPUs (Intel Xeon).", "Together these used 5.7 vCPU-hours."]}}